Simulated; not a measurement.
{"molecule": "TiCp(OH)2", "what": "The cross section and rate for the ionisation of (cyclopentadienyl)dihydroxotitanium by electrons, with its polarisability, in the gas", "formula": "C5H7O2Ti", "ligands": {"Cp": "cyclopentadienyl", "OH": "hydroxo"}, "about": "Each species is calculated as one molecule in vacuum, in its lowest form found. Molecules are chosen to fill series, and some have never been made.", "series": ["The ions of MCp(OH)2, in the gas", "The ions of Ti(OH)2X, in the gas", "The ions of TiCpX2, in the gas", "The ions of TiCp(OH)ₙ, in the gas"], "method": {"structure": "The lowest form found of the neutral, a doublet, from starts that the learned potential OrbMol-v2 proposed. It was relaxed in ωB97X-D3(BJ), in PySCF.", "cross_section": "The binary-encounter-Bethe (BEB) model of Kim and Rudd (Phys. Rev. A 50, 3954), a formula with no fitted constant, on the binding and kinetic energies of Hartree–Fock orbitals from PySCF 2.15.1. Those are in def2-TZVP. The level with the largest share (98%) of the orbital that ωB97X-D3(BJ)'s ion lacks is moved to ωB97M-V's vertical ionisation energy, as is any that lies above that, and the others keep Hartree–Fock's energies, which are often too deep. The rates depend strongly on those levels, so they're rougher than the peak. It's the total over all the ions that a collision gives, but leaves out excitation followed by autoionisation. Orbitals of like energies are listed together. Atoms beyond Ne have that basis uncontracted, and SBKJC core potentials, after Huo and Kim (Chem. Phys. Lett. 319, 576). Ionisation from those cores is left out.", "on_G₀W₀'s_levels": "The same sum, on ωB97X-D3(BJ)'s orbitals in that basis, with their binding energies from PySCF's G₀W₀ (density-fitted, by analytic continuation), and with no level moved. Each estimates a band of the photoelectron spectrum, without spin–orbit coupling, though beyond about 20 eV a real band often breaks up into satellites. Levels that DFT puts deeper than 40 eV only keep DFT's energies, and are marked so. A level's make-up is Löwdin's, in the free atoms' orbitals. Each spin has levels of its own, which only roughly stand for the ion's multiplets.", "dipole_and_polarisability": "ωB97M-V without its VV10 term, in PySCF, with all electrons in x2c-TZVPPall and diffuse functions. The polarisability is the electronic part alone, from the dipole in small static fields."}, "checks_against_measurements": ["On 1 measured peak cross section of a transition metal's compound, BEB on Hartree–Fock's levels is off by 0.30 Å² (2.0%), but that is too few to judge. BEB on G₀W₀'s levels is off by 9.7%.", "The rates, and the cross sections away from the peak, aren't checked.", "On 23 measured first photoelectron bands of transition metals' compounds (mostly closed shells), G₀W₀ is off by a mean of 0.25 eV (2.6%) and at most 0.7 eV, which passes the limit of 5% that was set beforehand. Their deeper levels aren't checked.", "On 16 measured polarisabilities (of hydrides, halides, three metallocenes and OsO4), ωB97M-V is off by a mean of 0.31 Å³ (3.6%), which passes the limit of 6% that was set beforehand, as do its trends. It had no case like this one, so this counts as unchecked."], "vertical_ionisation_energy_eV": {"ωB97M-V": 7.02, "PBE0-D3(BJ)": 6.9, "r²SCAN-D4": 6.68, "B2GP-PLYP-D3(BJ)": 6.69, "CCSD(T)": 6.81}, "Hartree–Fock_orbitals_[binding_eV,kinetic_eV,electrons]": [[9.4, 32.4, 3], [9.6, 31.1, 1], [11.2, 101.0, 1, "moved to the ionisation energy"], [12.7, 57.9, 4], [12.9, 56.8, 2], [13.5, 56.5, 2], [14.7, 36.7, 4], [15.0, 28.8, 2], [15.4, 34.3, 4], [17.6, 55.3, 4], [19.6, 26.2, 2], [20.5, 35.7, 4], [26.5, 41.4, 4], [32.3, 39.2, 2], [34.2, 74.5, 4], [48.5, 65.3, 2], [50.3, 64.8, 2], [51.6, 65.6, 2], [79.3, 37.1, 1], [81.2, 37.2, 1], [306.0, 435.9, 10], [558.1, 794.4, 4]], "BEB_cross_section_Å²": {"8 eV": 0.061, "10 eV": 0.366, "12 eV": 1.11, "15 eV": 2.54, "20 eV": 5.94, "30 eV": 11.3, "50 eV": 16.0, "70 eV": 17.3, "100 eV": 17.2, "200 eV": 14.1, "500 eV": 8.53, "1000 eV": 5.24}, "its_peak": {"eV": 82, "Å²": 17.4}, "BEB_rate_coefficient_for_Maxwellian_electrons_m³_per_s": {"kT = 2 eV": {"value": 6e-16, "with_the_methods'_highest_and_lowest_ionisation_energies": [6e-16, 6.5e-16]}, "kT = 3 eV": {"value": 4e-15, "with_the_methods'_highest_and_lowest_ionisation_energies": [4e-15, 4.1e-15]}, "kT = 5 eV": {"value": 2.3e-14, "with_the_methods'_highest_and_lowest_ionisation_energies": [2.3e-14, 2.4e-14]}, "kT = 10 eV": {"value": 1.2e-13, "with_the_methods'_highest_and_lowest_ionisation_energies": [1.2e-13, 1.2e-13]}}, "on_G₀W₀'s_levels": {"G₀W₀_levels_[binding_eV,kinetic_eV,electrons,make-up]": [[7.1, 93.8, 1, "84% Ti 3d"], [9.2, 36.8, 3, "84% C 2p"], [9.4, 34.5, 1, "87% C 2p"], [11.0, 59.9, 2, "91% O 2p"], [11.3, 58.4, 4, "90% O 2p"], [11.8, 59.9, 2, "80% O 2p"], [13.4, 37.2, 4, "78% C 2p"], [13.5, 30.1, 2, "85% C 2p"], [14.0, 35.3, 4, "70% C 2p, 26% H 1s"], [16.0, 57.3, 4, "68% O 2p"], [17.8, 26.5, 2, "56% C 2p, 30% H 1s"], [18.2, 36.6, 4, "49% C 2p, 25% C 2s"], [22.8, 42.2, 4, "55% C 2s, 29% C 2p"], [27.2, 40.4, 2, "62% C 2s, 24% C 2p"], [29.5, 75.1, 4, "73% O 2s"], [42.6, 64.6, 2, "98% Ti 3p", "DFT's"], [43.9, 64.5, 4, "97% Ti 3p", "DFT's"], [68.6, 36.8, 2, "97% Ti 3s", "DFT's"], [279.9, 435.4, 10, "99% C 1s", "DFT's"], [522.0, 793.8, 4, "100% O 1s", "DFT's"]], "BEB_cross_section_Å²": {"8 eV": 0.0609, "10 eV": 0.426, "12 eV": 1.33, "15 eV": 3.49, "20 eV": 7.62, "30 eV": 13.6, "50 eV": 18.7, "70 eV": 20.0, "100 eV": 19.7, "200 eV": 16.0, "500 eV": 9.59, "1000 eV": 5.87}, "its_peak": {"eV": 78, "Å²": 20.0}, "BEB_rate_coefficient_for_Maxwellian_electrons_m³_per_s": {"kT = 2 eV": 7.4e-16, "kT = 3 eV": 5e-15, "kT = 5 eV": 2.9e-14, "kT = 10 eV": 1.4e-13}, "agreement": "Its first level, at 7.07 eV, is 1% above ωB97M-V's vertical ionisation energy. Its peak is 15% above that on Hartree–Fock's levels, and its rate at kT = 3 eV is 26% above theirs."}, "in_ωB97M-V": {"dipole_moment_D": 1.96, "mean_polarisability_Å³": 13.6}, "atoms_in_ωB97X-D3(BJ)_Å": "Ti 0.000 0.000 0.000; C 0.985 1.937 -0.956; C -0.331 2.280 -0.566; C -1.237 1.495 -1.325; C -0.472 0.677 -2.197; C 0.902 0.939 -1.962; H 1.905 2.343 -0.534; H -0.602 2.994 0.212; H -2.325 1.522 -1.257; H -0.872 -0.052 -2.902; H 1.744 0.463 -2.466; O -0.468 -1.732 -0.328; H -0.772 -2.339 -1.003; O 0.519 0.315 1.723; H 0.831 1.016 2.296", "run_times": ["ωB97X-D3(BJ) relaxations of a neutral species, with its vibrations, and its single points in four functionals and with spin–orbit coupling, and its ions at that structure, its Hartree–Fock orbitals and its dipole in small fields, in PySCF (15 atoms): 1,454 s on 8 vCPUs (AMD EPYC).", "ωB97X-D3(BJ) single points of a neutral and its cation, with the neutral's Hartree–Fock orbitals and G0W0 levels, in PySCF (15 atoms): 297 s on 8 vCPUs (AMD EPYC)."]}